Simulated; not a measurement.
{"formula": "Y6Ru2In", "space_group": "Immm", "property": "Mössbauer parameters", "of": {"nucleus": "99Ru"}, "method": {"name": "r²SCAN", "program": "dft", "known_error": "In our tests its isomer shifts missed 11 measured ones by 0.06 mm/s on average, of a range of 1.9."}, "notes": ["The parameters are for atoms at rest. Velocities are for the γ ray of 89.4 keV. The coupling is eQVzz, for the excited level's tabulated quadrupole moment Q of +231 mb (Stone, IAEA, INDC(NDS)-0833, 2021). A site's number counts its element's sites in the structure's order.", "The isomer shift is against Ru metal, from the density at the nucleus by a straight line that is fitted to the measured shifts of 11 sites. Four of those are complex ions, which we calculated in salts of our own choice. We haven't compared this nucleus's calculated couplings with measured ones.", "Spin–orbit coupling is left out, which can move the gradients at and beside In. In our tests it moved some heavy elements' by next to nothing, and Bi's in Bi₂Se₃ by over half."], "values": {"sites": {"Ru1": {"isomer_shift_mm_per_s": 0.13, "quadrupole_coupling_mm_per_s": 0.78, "Vzz_1e21_V_per_m2": 10.0, "asymmetry": 0.35, "Vzz_axis": "along c"}, "Ru2": {"isomer_shift_mm_per_s": 0.22, "quadrupole_coupling_mm_per_s": -0.28, "Vzz_1e21_V_per_m2": -3.63, "asymmetry": 0.28, "Vzz_axis": "along b"}}, "mean_isomer_shift_mm_per_s": 0.17}, "structure": {"cell": {"a": 9.413, "b": 9.631, "c": 10.406}, "sites": [["Y", "8l", 0, 0.2964, 0.2395], ["Y", "8m", 0.185, 0, 0.1717], ["Y", "8n", 0.2855, 0.3168, 0], ["Ru", "4g", 0, 0.1743, 0], ["Ru", "4i", 0, 0, 0.3768], ["In", "2b", 0, 0.5, 0.5], ["In", "2d", 0.5, 0, 0.5]], "relaxed_in": "r²SCAN", "starting_structure": "a calculated one from the Alexandria database"}, "ground_state": {"method": "r²SCAN", "program": "dft", "energy_above_hull_meV_per_atom": 4, "magnetic_order": "none"}, "notes_on_the_results": {"notes": ["By Löwdin's projections, Ru1's d orbitals hold 7.63 electrons, and dxy + dx²−y² − (dxz + dyz)/2 − dz² is −0.07, with z along the axis of Vzz; Ru2's d orbitals hold 7.61 electrons, and dxy + dx²−y² − (dxz + dyz)/2 − dz² is +0.06, with z along the axis of Vzz. These counts move charge from anions to cations, so they compare only between sites with like neighbours, and to about 0.03 electron. A positive imbalance makes Vzz more positive, but uneven p orbitals, which aren't counted, often outweigh it."]}, "run_times": {"this_property": ["r²SCAN single point with electric field gradients, 2 runs (18 atoms): 15 s (192 k-points) and 22 s (384 k-points) on 16 vCPUs (AMD EPYC).", "r²SCAN single point (18 atoms, 192 k-points): 26 s on 16 vCPUs (AMD EPYC).", "Together these used 17 vCPU-minutes."]}}